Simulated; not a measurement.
{"formula": "Fr2HgCl4", "space_group": "I4/mmm", "property": "spin–orbit splittings at the band edges", "method": {"name": "r²SCAN with spin–orbit coupling", "program": "dft", "known_error": "In our tests on 11 semiconductors with no atom heavier than tellurium, r²SCAN's split-off energies were typically 5% under the measured ones (in Carrier and Wei, arXiv:cond-mat/0403409), while its gaps are usually too narrow, and its spin splittings have had only one test against measurement (Sakano et al., arXiv:1205.3005)."}, "notes": ["The bands, and so the gap, were made self-consistent with spin–orbit coupling, with no atom moved.", "The crystal has an inversion, which with time reversal keeps every level twofold, so no band's spins are split.", "Coordinates of k are in the reciprocal axes of the conventional cell.", "The remaining notes are on the crystal's structure and ground state.", "Nearly all the compounds of Fr from which the hull is built are copies of like elements' compounds, so a missing competing phase is likelier than usual.", "The gap of a halide in r²SCAN+rVV10 is typically 25 to 35% too narrow, by our tests."], "values": {"r²SCAN_gap_without_the_coupling_eV": 1.88, "r²SCAN_gap_with_the_coupling_eV": 1.83, "valence_top_at": "zone-boundary point k = (0.5, 0.5, 0)", "conduction_bottom_at": "Γ", "valence_spin_splitting_meV": 0, "valence_spin_splitting_coefficient_α_eV_Å": 0, "conduction_spin_splitting_meV": 0, "conduction_spin_splitting_coefficient_α_eV_Å": 0}, "structure": {"cell": {"a": 5.365, "c": 17.023}, "sites": [["Fr", "4e", 0, 0, 0.3596], ["Hg", "2a", 0, 0, 0], ["Cl", "4c", 0, 0.5, 0], ["Cl", "4e", 0, 0, 0.1533]], "relaxed_in": "r²SCAN+rVV10", "starting_structure": "a guess, made by putting other elements into another crystal's structure, with its cell estimated from like compounds, by learned potentials and a fit to DFT's volumes"}, "ground_state": {"method": "r²SCAN+rVV10", "program": "dft", "energy_above_hull_meV_per_atom": 0, "magnetic_order": "none"}, "notes_on_the_results": {"notes": ["Without the coupling, neither edge is a threefold level that lies clear of the other bands, so no split-off energy is given."]}, "run_times": {"this_property": ["r²SCAN single point, 2 runs (7 atoms): 9 s (36 k-points) and 16 s (147 k-points) on 4 vCPUs (Intel Xeon).", "r²SCAN single point with band energies, 3 runs (7 atoms, 36 k-points): from 9 s (bands at 10 k-points) to 19 s (bands at 50 k-points) on 4 vCPUs (Intel Xeon), summing to 40 s.", "r²SCAN+SOC single point with band energies (7 atoms, 36 k-points, with a search for the band edges over many further k-points): 1.9 min on 16 vCPUs (Intel Xeon).", "Together these used 34 vCPU-minutes."]}}